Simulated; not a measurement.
{"property": "core-level binding energies and their shifts (XPS)", "surface": "AlN(10-10), with one OH on each top Al and one H on each top N", "species": "WF6 (tungsten hexafluoride), after a reaction on the surface. It has become F6OW (with O from the slab, bonded to the surface's Al). Within the slab 1 Al–O and 1 O–H bonds opened and 1 O–H bond formed.", "structure_from": "r²SCAN+rVV10 in our DFT code relaxed it, after a search with a learned potential. That search was for the whole adsorbate and met this product on the way, so other products may lie lower, and the barrier to it wasn't calculated. In that functional it lies at -1.51 eV from the clean slab and the free adsorbate.", "series": ["Core levels of the products of the adsorption of WF6 on AlN(10-10), changing how the surface is ended"], "slab": "The slab was cut from the bulk crystal, with 4 bilayers and the same ending on its back. That and the lowest 2 bilayers are held. The best arrangements from annealing with the learned potential PET-MAD-S were at most 0.01 eV lower in DFT. Here its cell has 48 Al, 48 N, 12 O, 24 H, W and 6 F in all, on 0.93 nm², which makes 1.08 of the added species per nm². The clean face is metastable, as a rearranged form of a slab of 132 atoms lies about 1.3 eV lower in r²SCAN+rVV10.", "definition": "A binding energy is the energy that takes one electron out of that atom's core shell, with the other electrons relaxed and the nuclei held, as in the main line of an X-ray photoelectron spectrum (XPS). It counts from the clean face's vacuum level, with the substrate's own lines held where they are on the clean face, as spectra are aligned in practice. A measured spectrum counts from the sample's Fermi level, and so lies several eV lower, so it's the distances between the lines here, the substrate's included, that compare with one. A shift is this line less the other, so that a positive one is a higher binding energy. Its initial-state part is the change in the depth of the shell's Kohn–Sham level without a hole, and its final-state part is the rest, which is negative where the hole is better screened. Satellites, multiplets and vibrations are left out.", "method": "Plane-wave PAW DFT in VASP 6.6.1, in r²SCAN, HSE06 and PBEsol, all on that one structure, with a cutoff of 450 eV, real-space projectors, Gaussian smearing of 0.05 eV, the Γ point, and the Coulomb kernel cut off across the vacuum. The PAW files are Al_GW, N_GW, O, H, W_sv_GW and F. Each energy is the difference of two self-consistent total energies, with and without the hole (ΔSCF). The hole is spherical and has no spin, and the rest of the core is frozen. The runs have no spin. The electron leaves the slab. Our own classical correction turns the thin slab, with a hole in every cell, into a thick solid with one hole. It treats the hole as a charge in a layered dielectric (after Komsa and Pasquarello, Phys. Rev. Lett. 110, 095505, 2013), whose permittivity is the slab's own answer to a field in r²SCAN. With a hole the bands' fillings are held, with few or no empty bands, so VASP's warnings of too few bands and of their order are expected. The energy is minimised until a step gains under 3 meV, or for at most 16 steps (twice, if those still gain over 30), in PBEsol from the ground state's orbitals, and then in each other functional from the last one's. That aims at the state which grows out of the ground state, though where the hole pulls an empty level down, electrons can drift into it. Charges are Bader's, from critic2, and count the hole's own. They're only a rough guide to a shift, since a hole makes its atom's basin swell, and the border between two atoms of one element moves easily. So a species' gain of Bader electrons overstates what the hole draws from the slab, most of all where its atom is bonded to the surface. A bond here is a distance within about 0.4 Å of the sum of two covalent radii.", "scale": "The calculation gives only differences, so each functional is made to match one measured line of each element, which no shift depends on: W 4f7/2 at 31.4 eV from the Fermi level in tungsten (as given by the X-Ray Data Booklet), with HSE06 made to match r²SCAN on a smaller cell of it; F 1s at 694.31 eV in HF gas (as given by Beach, 1985); Al 2p3/2 at 72.7 eV from the Fermi level in aluminium (as given by Preobrajenski et al., 2021), with HSE06 made to match r²SCAN on AlCl3 gas instead; O 1s at 539.9 eV in H2O gas (as given by Ozaki et al., 2016); N 1s at 405.52 eV in NH3 gas (as given by Jana and Herbert, 2023). ", "known_errors": "Our lab check was on OH, water and small molecules on oxides, half of them on TiO₂. r²SCAN missed 14 measured shifts between two lines of one element in one sample by 0.30 eV on average, or 11% of their mean size (HSE06 by 0.31 eV and PBEsol by 0.29 eV), and by 1.1 at most, and had the right sign in 14 of the 14 of 0.2 eV or more. It missed 4 distances between lines of unlike elements by 0.34 eV on average, or 0.16% (HSE06 by 0.26 eV and PBEsol by 0.53 eV), and by 0.5 at most. That met our own marks. It had no case like this one, with such a species on this sort of substrate, so these values' errors may be larger. A transition metal's own line in a compound is less sure: r²SCAN missed 6 measured shifts of Ti, Cr, Fe and Co between gases by 0.45 eV on average, or 18% (HSE06 by 0.30 eV). The scale of W and Al is set in a metallic crystal, and carries over to other materials less well. On such scales r²SCAN's binding energies of gases were off from measurements by -0.1 to +0.1 eV for Sn, -1.2 to -0.3 eV for Ti, -1.1 to -0.3 eV for Cr, +0.3 to +0.4 eV for Fe and +0.2 to +0.9 eV for Co (at most 0.3%), and no other element was tested. A distance between such a line and another element's has that error too, and shifts between like compounds should be surer. On the molecules by which we chose the PAW files, r²SCAN's shifts differed on average from those of all-electron PySCF, whose whole core relaxes, by 0.07 eV for W (1%; 4 molecules; 0.03 eV in the final-state part alone), 0.03 eV for F (3%; 8 molecules; 0.01 eV in the final-state part alone), 0.15 eV for Al (6%; 6 molecules; 0.09 eV in the final-state part alone), 0.03 eV for O (2%; 8 molecules; 0.05 eV in the final-state part alone) and 0.04 eV for N (1%; 8 molecules; 0.02 eV in the final-state part alone). In tests on a few insulators and semiconductors, a line moved by 0.03 eV on average and 0.16 at most with the holes twice as far apart, at the same coverage (21 holes, in PBEsol); by 0.03 eV on average and 0.10 at most with a thicker slab (9 holes, in PBEsol); by 0.01 eV on average and 0.08 at most with a finer k-mesh (15 holes, in PBEsol); by 0.03 eV on average and 0.13 at most with a cutoff of 600 eV and exact projectors (9 holes, in r²SCAN). Between our thin slabs of one compound, the distance of the substrate's own lines from each other varies by up to about 0.4 eV (0.7 in SrTiO₃). No shift of a surface species from a free molecule was checked against measurements, and such a one also has the error of the face's vacuum level. The lines are for this coverage, and include the field of the species in the other cells. In three PBEsol tests outside metals, a quarter of the coverage moved a line by 0.14 to 0.37 eV, or 14 to 27% of the species' change to the vacuum level. A line also depends on its structure: bonds 0.02 Å shorter moved one molecule's Hf 4f by 0.22 eV.", "substrate": {"about": "Its own lines are of a hole on one atom near the clean slab's middle, which is only 6 Å under its outermost atoms, moved by their initial-state shifts to the mean of that element's atoms there.", "binding_energy_eV": {"Al 2p3/2": {"r²SCAN": 78.35, "HSE06": 78.31, "PBEsol": 78.13}, "N 1s": {"r²SCAN": 401.78, "HSE06": 401.89, "PBEsol": 401.87}}, "electronic_permittivity_in_the_slab's_middle_in_r²SCAN": 4.1, "change_of_the_vacuum_level_from_the_clean_face's_in_r²SCAN_eV": 0.84}, "lines": [{"line": "W 4f7/2", "atom": "W1", "which_is": "W in F6W, bonded to 6 F, and to O of the surface", "atoms_like_it_with_itself": 1, "bond_lengths_ang": {"F": [1.84, 1.87, 1.88, 1.93, 2.23, 2.25], "surface O": [1.72]}, "height_over_the_clean_face's_outermost_heavy_atom_ang": 1.8, "doubt": "Its energy was slow to settle, probably as electrons drifted into a level that the hole pulls down. So every functional's value may include some or all of that transfer, and a measured line may be split, or lie higher. The functionals differ by over 1 eV, which is far more than usual.", "binding_energy_eV": {"r²SCAN": 42.18, "HSE06": 42.65, "PBEsol": 41.59}, "shifts": [{"from": "free WF6's W bonded to 6 F", "eV": {"r²SCAN": -3.69, "HSE06": -3.79, "PBEsol": -3.59}, "initial-state_part_in_r²SCAN_eV": -2.13, "final-state_part_in_r²SCAN_eV": -1.56}], "in_r²SCAN": {"bader_charge_without_and_with_the_hole_e": [3.24, 3.11], "species'_gain_of_bader_electrons_with_the_hole": 0.49, "correction_for_the_hole's_images_already_included_eV": 4.08}}, {"line": "F 1s", "atom": "F2", "which_is": "F in F6W, bonded to W, and to Al of the surface", "atoms_like_it_with_itself": 2, "bond_lengths_ang": {"W": [2.23], "surface Al": [1.98]}, "height_over_the_clean_face's_outermost_heavy_atom_ang": -0.2, "binding_energy_eV": {"r²SCAN": 690.54, "HSE06": 690.47, "PBEsol": 690.43}, "shifts": [{"from": "free WF6's F bonded to W", "eV": {"r²SCAN": -2.85, "HSE06": -2.98, "PBEsol": -2.91}, "initial-state_part_in_r²SCAN_eV": -1.78, "final-state_part_in_r²SCAN_eV": -1.07}], "in_r²SCAN": {"bader_charge_without_and_with_the_hole_e": [-0.84, -0.09], "species'_gain_of_bader_electrons_with_the_hole": 0.13, "range_of_the_like_atoms'_initial-state_shifts_from_this_one_eV": [0.0, 0.26], "correction_for_the_hole's_images_already_included_eV": 3.86}}, {"line": "F 1s", "atom": "F3", "which_is": "F in F6W, bonded to W", "atoms_like_it_with_itself": 4, "bond_lengths_ang": {"W": [1.87]}, "height_over_the_clean_face's_outermost_heavy_atom_ang": 2.1, "binding_energy_eV": {"r²SCAN": 690.43, "HSE06": 690.44, "PBEsol": 690.34}, "shifts": [{"from": "free WF6's F bonded to W", "eV": {"r²SCAN": -2.97, "HSE06": -3.01, "PBEsol": -3.0}, "initial-state_part_in_r²SCAN_eV": -1.92, "final-state_part_in_r²SCAN_eV": -1.05}], "in_r²SCAN": {"bader_charge_without_and_with_the_hole_e": [-0.61, 0.05], "species'_gain_of_bader_electrons_with_the_hole": 0.19, "range_of_the_like_atoms'_initial-state_shifts_from_this_one_eV": [-0.2, 0.24], "correction_for_the_hole's_images_already_included_eV": 4.2}}, {"line": "Al 2p3/2", "atom": "Al4", "which_is": "surface Al bonded to 3 N, and to 2 F of the species", "atoms_like_it_with_itself": 1, "bond_lengths_ang": {"N": [1.89, 1.9, 1.95], "species F": [1.79, 1.98]}, "height_over_the_clean_face's_outermost_heavy_atom_ang": -1.6, "binding_energy_eV": {"r²SCAN": 79.32, "HSE06": 79.31, "PBEsol": 79.01}, "shifts": [{"from": "the substrate's own line", "eV": {"r²SCAN": 0.97, "HSE06": 1.0, "PBEsol": 0.88}, "initial-state_part_in_r²SCAN_eV": 0.59, "final-state_part_in_r²SCAN_eV": 0.38}], "in_r²SCAN": {"bader_charge_without_and_with_the_hole_e": [2.46, 2.82], "correction_for_the_hole's_images_already_included_eV": 3.62}}, {"line": "O 1s", "atom": "O5", "which_is": "surface O bonded to W of the species", "atoms_like_it_with_itself": 1, "bond_lengths_ang": {"species W": [1.72]}, "hydrogen_bonds": ["accepted from O, 1.72 Å from the H"], "height_over_the_clean_face's_outermost_heavy_atom_ang": 1.6, "binding_energy_eV": {"r²SCAN": 536.7, "HSE06": 536.8, "PBEsol": 536.64}, "in_r²SCAN": {"bader_charge_without_and_with_the_hole_e": [-0.91, -0.56], "correction_for_the_hole's_images_already_included_eV": 4.16}}, {"line": "O 1s", "atom": "O6", "which_is": "surface O bonded to 2 H and Al", "atoms_like_it_with_itself": 1, "bond_lengths_ang": {"H": [0.99, 1.03], "Al": [1.85]}, "hydrogen_bonds": ["donated to O, 1.49 Å from the H", "donated to O, 1.72 Å from the H"], "height_over_the_clean_face's_outermost_heavy_atom_ang": 0.0, "binding_energy_eV": {"r²SCAN": 538.95, "HSE06": 538.95, "PBEsol": 538.76}, "in_r²SCAN": {"bader_charge_without_and_with_the_hole_e": [-1.46, -0.89], "correction_for_the_hole's_images_already_included_eV": 3.84}}], "agreement_of_the_functionals": {"shifts_whose_sign_they_agree_on": 4, "shifts_whose_sign_they_disagree_on": 0, "their_mean_span": "0.12 eV, or 5% of the shifts' mean size"}, "clean_face's_top_atoms'_binding_energies_in_r²SCAN_eV": ["O bonded to H and Al, 0.0 Å deep: 536.44", "Al bonded to O and 3 N, 1.6 Å deep: 78.50", "Al bonded to 4 N, 2.6 Å deep: 78.54"], "structure": {"about": "In Å, with z along the outward normal. The atoms with lines are numbered, and the rest of the species and the slab's nearest atoms follow.", "cell_ang": [[10.556, 0.0, 0.0], [-4.685, 8.773, 0.0], [0.0, 0.0, 27.0]], "atoms": ["W1 0.00 0.00 0.00", "F2 0.62 0.89 -1.95", "F3 0.36 1.81 0.28", "Al4 -0.34 -0.15 -3.34", "O5 1.61 -0.60 -0.16", "O6 3.14 0.91 -1.74", "F -0.33 -1.18 -1.88", "F -0.95 -1.57 0.39", "F -1.65 0.61 -0.79", "F -0.12 0.10 1.84", "H 2.68 0.46 -0.99", "H 4.03 1.37 -1.52", "Al 2.31 1.27 -3.35", "N -1.30 1.47 -3.55", "N 1.29 0.00 -4.31", "N -1.46 -1.41 -4.31", "H 0.93 -2.67 -2.55", "H -1.49 1.81 -2.60", "H -2.50 -1.95 -1.10", "H 3.68 -1.21 -2.53", "O 5.27 2.16 -1.80", "H 1.22 3.30 -2.57", "N 1.48 2.94 -3.50", "N 3.97 1.49 -4.32", "N 1.10 -2.95 -3.52", "O -3.05 -2.31 -1.80", "N 3.82 -1.48 -3.51", "Al -0.20 2.75 -4.36", "H -4.16 0.33 -2.55", "Al 2.16 -1.65 -4.36", "Al -0.59 -3.07 -4.35", "Al 0.99 0.53 -6.11", "Al -2.95 1.28 -4.38", "Al -3.11 -1.67 -3.41"]}, "run_times": ["the ground state of a slab in VASP, in PBEsol and then r²SCAN and then HSE06, with its answer to a field (139 atoms): 969 s on 16 vCPUs (Intel Xeon).", "a core hole of a slab in VASP, in PBEsol and then r²SCAN and then HSE06, 6 runs (139 atoms): 572 to 903 s each on 16 vCPUs (AMD EPYC, Intel Xeon)."]}